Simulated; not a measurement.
{"material": "anatase TiO₂ with 2 Er for Ti and 1 O vacancy in 8 formula units, in the lowest arrangement found, stress-free", "wanted": "its permittivity, soft modes and gap, as a capacitor's dielectric", "series": ["anatase TiO₂ with 2 M for Ti and 1 O vacancy in 8 formula units, in the lowest arrangement found, stress-free: M changes", "anatase TiO₂ with n times 2 Er for Ti and 1 O vacancy, in the lowest arrangement found, stress-free: the share changes"], "method": "Plane-wave PAW DFT in VASP 6.6.1 (a patched build, r10), at 0 K and without spin, in a neutral periodic cell, Ti₆Er₂O₁₅. It has a cutoff of 600 eV, mostly the GW potentials, a correction for Pulay stress, and 8 k-points, moved a quarter of a step off Γ. The 4f shell of Er is held in the core. The learned potential PET-MAD relaxed all 13 distinct arrangements of the added and missing atoms. It then searched for distortions from 215 shaken starts, and PBEsol relaxed its lowest 5 minima and went on from the lowest. The arrangements had two searches, of which the second and longer favoured symmetric ones, and replaced the first only if PBEsol put it 3 meV per formula unit lower. Each functional relaxed the atoms and the lattice itself, and went on downhill wherever a vibration at Γ was unstable, alone or with a strain, whose stiffness was taken from the learned potential. So only distortions with this cell's period were tried. PBEsol then relaxed the cell again from each minimum of a later search that had been lower, though by under 3 meV per formula unit. Its lowest may have another arrangement of the atoms, and the other functionals went on from that one. Force constants are by central differences: along all 66 directions in PBEsol, and along the soft and polar ones (17 in the LDA) in the others, with PBEsol's between the rest. Optical permittivities and Born charges are by perturbation theory, which VASP doesn't have for meta-GGAs. So each permittivity that is labelled r²SCAN+rVV10 has that functional's structure and forces, but PBEsol's optical part and Born charges on that structure. For fields of 1 MV/cm, the atoms are relaxed at fixed strain under the field's forces on their zero-field Born charges, with the symmetry that the field leaves. Gaps are on a finer mesh through Γ. A hybrid's is for the r²SCAN+rVV10 structure, as PBEsol's gap there plus the hybrid's change from it on a coarse mesh. The dielectric-dependent hybrid is PBE0 with its share of exact exchange set to 1 over PBEsol's mean optical permittivity there.", "definitions": "Permittivities are relative and at fixed strain, for one domain with classical ions at 0 K, and have no part from moving walls, hopping defects or carriers. a, b and c are the conventional axes of the ideal anatase structure, as this cell deforms them. Where it shears them, values along a, b and c are along the three perpendicular directions that lie nearest to them. A mean is a third of the trace. A numerical range is for every force constant being 0.1 eV/Å² stiffer or softer, and a permittivity is given as over a value where a direction that carries a dipole is too flat to resolve. The permittivity between two fields is the change in electric displacement over the change in field, each applied to the relaxed cell. An axis's soft mode is the lowest transverse vibration that gives at least a tenth of the ions' permittivity along it, or else the one that gives most. Where several give about a tenth, a slight change in the forces can change which that is. A negative frequency is an imaginary one. A polar distortion is one that allows a polarisation which the ions on their ideal sites wouldn't, and may be only a dopant's off-centring. Shifts are from the nearest ideal sites, less the anions' mean shift. Their polarisation has no part from the electrons, and includes that of the atoms that move around a dopant or vacancy, which isn't ferroelectricity. Space groups hold within 0.012 Å, and coordinations are Hoppe's effective ones. A cell's framework is the bonds of the cations on Ti's sites, up to 1.3 times each one's mean length. The cell counts as its phase while it keeps most of the ideal framework's bonds, gains few others, and keeps roughly its shape, so it may be tilted, distorted, or rebuilt around a dopant.", "known_errors": ["Against measurements, where the first method is judged by marks that were set beforehand. In these checks alone, a cell with any polar distortion counts as having a 1/ε of 0, since none of the measured crystals is ferroelectric.", "1/ε of rutile, anatase, SnO₂ and GeO₂ at room temperature, in r²SCAN+rVV10, PBEsol and the LDA: 7 values are off by a mean 27%, 31% and 21%, or with signs −23%, −31% and −19% (mark 20%). That misses.", "1/ε of rutile, titanates and BaZrO₃ under 50 K, in r²SCAN+rVV10, PBEsol and the LDA: 6 values are off by a mean 32%, 49% and 31%, or with signs −27%, −49% and −2.7% (mark 20%). That misses.", "1/ε between undoped oxides or their axes, in r²SCAN+rVV10, PBEsol and the LDA: 20 changes are off by 23%, 24% and 26% of their mean size (mark 50%); the sign is right in 20, 20 and 20 of 20 (mark 80%). That passes. Scored again afterwards, with each polar cell's own permittivity: 20 changes are off by 24%, 26% and 26% of their mean size; the sign is right in 20, 19 and 20 of 20.", "1/ε with doping or alloying, in rutile, perovskites and MgO, where Al in rutile has only a sign, in r²SCAN+rVV10, PBEsol and the LDA: 7 changes are off by 132%, 122% and 136% of their mean size (mark 50%); the sign is right in 8, 5 and 7 of 10 (mark 80%). That misses. Scored again afterwards, with each polar cell's own permittivity: 7 changes are off by 62%, 72% and 63% of their mean size; the sign is right in 8, 6 and 7 of 10.", "SrTiO₃'s permittivity between ±1 MV/cm at room temperature, from a fit that is probably extrapolated, and which of two directions in rutile a field lowers more, in r²SCAN+rVV10, PBEsol and the LDA: 1 value is off by 39%, 54% and 17%, or with signs 39%, 54% and 17% (mark 30%); the sign is right in 1, 1 and 1 of 1 (mark 100%). That misses.", "Undoped oxides' soft modes at room temperature, in r²SCAN+rVV10, PBEsol and the LDA: 11 values are off by a mean 17%, 27% and 15%, or with signs −14%, −27% and −9% (mark 15%). That misses.", "Undoped oxides' lattice constants at room temperature, in r²SCAN+rVV10, PBEsol and the LDA: 12 values are off by a mean 0.2%, 0.3% and 1.2%, or with signs −0.2%, −0.3% and −1.2% (mark 0.5%). That passes.", "Undoped oxides' optical permittivity, which for the first method is PBEsol's on its structure, in r²SCAN+rVV10, PBEsol and the LDA: 7 values are off by a mean 15%, 16% and 15%, or with signs 15%, 16% and 15% (mark 10%). That misses.", "Undoped oxides' gaps, mostly optical ones, in HSE06, the dielectric-dependent hybrid, r²SCAN+rVV10, PBEsol and the LDA: 18 values are off by a mean 8%, 6%, 29%, 42% and 40%, or with signs −2.6%, 3.0%, −29%, −42% and −40% (mark 10%); 11 changes are off by 38%, 20%, 38%, 48% and 43% of their mean size (mark 50%); the sign is right in 10, 11, 10, 9 and 10 of 11 (mark 80%). That passes.", "A ferroelectric cell's permittivity is that of one frozen domain. So a dopant or strain that makes it more polar can lower it here, and yet raise it at room temperature, by bringing the Curie point nearer. No such permittivity has a check against measurements.", "A finer k-mesh moved a soft mode's force constant by up to 0.1 eV/Å² in rutile, anatase and SrTiO₃, which is about 3% of a permittivity of 100, and 30% of one of 1,000. Equivalent axes can differ by as much. Four cases were repeated whole on finer meshes, which moved their gaps by under 1%.", "In the first 63 repeats in Quantum ESPRESSO, with other potentials, PBEsol's 1/ε differed by a median 3%. Soft crystals differed more: KTaO₃'s permittivity was about 330 here and 2,500 there, and BaO's 109 and 75.", "A doped cell is one arrangement, and not an average over them. So the arrangement, and the cell's shape, can decide the sign of a change, and of a trend with the share.", "The learned potential slightly favours polar forms. Of the first 135 cells that were searched again from another seed, two ended lower, by 1 and 4 meV per formula unit. "], "doubts": ["Some of these results are doubtful; see the notes after them."], "static_permittivity_along_a_b_c": {"PBEsol": [25.9, 17.3, 21.7]}, "mean_static_permittivity": {"PBEsol": 21.6}, "optical_permittivity_along_a_b_c": {"PBEsol": [5.09, 5.2, 5.22]}, "along a (the most polarisable axis in PBEsol)": {"static_permittivity's_numerical_range": {"PBEsol": [25.3, 26.6]}}, "its_share_of_the_ions'_permittivity": {"PBEsol": [0.18, 0.07, 0.1]}, "no_value": {"r²SCAN+rVV10": "In r²SCAN+rVV10 it relaxed into another structure. Its framework lost 4 of its 45 bonds and gained 4, and its cell stretched 48% more one way than another.", "HSE06": "In r²SCAN+rVV10 it relaxed into another structure. Its framework lost 4 of its 45 bonds and gained 4, and its cell stretched 48% more one way than another.", "dielectric-dependent hybrid": "In r²SCAN+rVV10 it relaxed into another structure. Its framework lost 4 of its 45 bonds and gained 4, and its cell stretched 48% more one way than another."}, "space_group": {"PBEsol": "P1, whose arrangement is itself polar", "LDA": "P1, whose arrangement is itself polar"}, "a_b_c_A": {"PBEsol": [3.792, 3.596, 10.936]}, "angles_deg": {"PBEsol": [91.5, 105.8, 92.0]}, "what_explains_them_in_PBEsol": {"by_element": {"Er": {"mean_bond_A": 2.237, "shortest_bond_A": 2.126, "coordination": 6.4, "largest_shift_A": 0.62, "mean_PBEsol_born_charge_along_a_b_c_e": [3.9, 4.26, 4.32]}, "Ti": {"mean_bond_A": 1.894, "shortest_bond_A": 1.731, "coordination": 4.9, "largest_shift_A": 1.1, "mean_PBEsol_born_charge_along_a_b_c_e": [4.98, 5.09, 5.05]}, "O": {"largest_shift_A": 1.19, "mean_PBEsol_born_charge_along_a_b_c_e": [-2.51, -2.6, -2.6]}}, "framework's_bonds": {"ideal": 45, "lost": 3, "new": 3}, "cations_on_the_sites_beside_each_anion_vacancy": ["Er Ti Ti"], "valence_edge": {"over_the_mean_potential_at_the_oxygen_cores_eV": 118.57, "elements'_shares": {"O": 0.91, "Ti": 0.06}}, "conduction_edge": {"over_the_mean_potential_at_the_oxygen_cores_eV": 121.41, "elements'_shares": {"Ti": 0.94, "O": 0.05}}}, "notes_on_the_results": {"doubts": ["From some starts the learned potential relaxed the anatase cell into another structure, which it put about 179 meV per formula unit lower, so that cell is probably only metastable.", "The anatase cell is at the edge of what counts as that phase, since in PBEsol and the LDA its bonds or its shape have changed by more than the search itself allowed."]}, "run_times": ["a search with the learned potential PET-MAD (23 atoms): 176 s on 16 vCPUs (Intel Xeon).", "a search with the learned potential PET-MAD (23 atoms): 306 s on 32 vCPUs (AMD EPYC).", "PBEsol relaxation in VASP, 7 runs (23 atoms): 328 to 1,009 s each on 16 vCPUs (AMD EPYC).", "PBEsol forces on displaced atoms in VASP, 10 runs (23 atoms): 824 to 1,859 s each on 16 vCPUs (AMD EPYC, Intel Xeon).", "r²SCAN+rVV10 relaxation in VASP, 4 runs (23 atoms): 627 to 1,296 s each on 16 vCPUs (AMD EPYC, Intel Xeon).", "PBEsol permittivity and Born charges by perturbation theory in VASP, 3 runs (23 atoms): 568 to 704 s each on 16 vCPUs (AMD EPYC, Intel Xeon).", "r²SCAN+rVV10 forces on displaced atoms in VASP, 7 runs (23 atoms): 687 to 1,361 s each on 16 vCPUs (AMD EPYC, Intel Xeon).", "LDA relaxation in VASP, 2 runs (23 atoms): 308 to 312 s each on 16 vCPUs (AMD EPYC).", "LDA forces on displaced atoms in VASP, 10 runs (23 atoms): 113 to 1,140 s each on 16 vCPUs (AMD EPYC, Intel Xeon).", "r²SCAN+rVV10 relaxation under constant forces in VASP, 2 runs (23 atoms): 774 to 856 s each on 16 vCPUs (AMD EPYC).", "PBEsol relaxation under constant forces in VASP, 4 runs (23 atoms): 168 to 203 s each on 16 vCPUs (AMD EPYC, Intel Xeon).", "LDA permittivity and Born charges by perturbation theory in VASP, 2 runs (23 atoms): 522 to 597 s each on 16 vCPUs (AMD EPYC, Intel Xeon).", "LDA relaxation under constant forces in VASP, 4 runs (23 atoms): 123 to 174 s each on 16 vCPUs (AMD EPYC).", "PBEsol levels on a fine mesh in VASP (23 atoms): 250 s on 16 vCPUs (Intel Xeon).", "LDA levels on a fine mesh in VASP (23 atoms): 238 s on 16 vCPUs (AMD EPYC).", "a relaxation with the learned potential PET-MAD (23 atoms): 72 s on 8 vCPUs (AMD EPYC)."]}